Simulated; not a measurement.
{"formula": "Tl2AgPaS4", "space_group": "P2/m", "property": "band gap", "method": {"name": "HSE06, without phonons or spin–orbit coupling, but for the values that name the coupling", "program": "dft", "known_error": "In our three tests on gaps that end in an empty f level, HSE06 without spin–orbit coupling lay 0 to 1.1 eV above the measured optical gap."}, "notes": ["The change that spin–orbit coupling makes to the gap is from HSE06 made self-consistent with it.", "Coordinates of k are in the reciprocal axes of the conventional cell.", "The remaining notes are on the crystal's structure and ground state.", "Few compounds of Pa have been made, so a missing competing phase is likelier than usual."], "values": {"band_gap_eV": 1.41, "gap_type": "direct", "valence_top_at": "zone-boundary point k = (0.5, 0.5, −0.5)", "conduction_bottom_at": "zone-boundary point k = (0.5, 0.5, −0.5)", "least_direct_gap_eV": 1.41, "band_gap_with_spin_orbit_eV": 1.24, "least_direct_gap_with_spin_orbit_eV": 1.24}, "structure": {"cell": {"a": 6.418, "b": 4.09, "c": 7.863, "beta": 107.32}, "sites": [["Tl", "1a", 0, 0, 0], ["Tl", "1e", 0.5, 0.5, 0], ["Ag", "1f", 0, 0.5, 0.5], ["Pa", "1g", 0.5, 0, 0.5], ["S", "2m", 0.2558, 0, 0.7055], ["S", "2n", 0.2741, 0.5, 0.3008]], "relaxed_in": "r²SCAN+rVV10", "starting_structure": "a calculated one from the Alexandria database"}, "ground_state": {"method": "r²SCAN+rVV10", "program": "dft", "energy_above_hull_meV_per_atom": 0, "band_gap_eV": 0.68, "band_gap_with_spin_orbit_eV": 0.49, "magnetic_order": "none"}, "notes_on_the_results": {"notes": ["The valence bands are as high at Γ, to within 0.01 eV.", "The coupling changes the ground state's gap by at most a third, and on average narrows its direct gaps by under a third of the least one, so the bands are taken not to be inverted by it."]}, "run_times": {"this_property": ["HSE06 single point with band energies, 2 runs (8 atoms): 1.9 min (50 k-points, bands at 7 k-points) and 2.7 min (80 k-points, bands at 5 k-points) on 16 vCPUs (Intel Xeon).", "HSE06+SOC single point with band energies (8 atoms, 50 k-points, bands at 1 k-point): 7.7 min on 16 vCPUs (AMD EPYC).", "Together these used 3.3 vCPU-hours."]}}